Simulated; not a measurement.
{"material": "amorphous Sr₀.₈Si₀.₂O₁.₂ on 4H-SiC", "family": "amorphous insulators on GaN and silicon carbide", "design": {"channel": "4H-SiC", "host": "Sr", "guest": "Si", "share": 0.2, "nitrogen": 0}, "what": "one cell of amorphous Sr₀.₈Si₀.₂O₁.₂", "formula": "Sr36O54Si9", "method": "Quenched from the melt with the learned potential PET-MAD, which also gave the vibrations, and relaxed with its cell in r²SCAN (our DFT code). The gap with vibrations is from one snapshot, so its difference from the gap at rest is noisy. A gap is at Γ. It passes over one filled level for every 20 anions, and up to as many empty ones that are spread over fewer than ten atoms. Our DFT code is version 0.2.0, and VASP is version 6.6.1, in our patched build r10. PET-MAD gives forces in two ways, as the gradient of its energy and by a quicker direct prediction, which needn't agree with it. This cell was quenched with the gradient, and the glasses in the method's own check against measurements with the direct forces. The optical permittivity is from r²SCAN in VASP.", "check_against_measurements": {"summary": "Barriers for holes were compared with 18 photoemission values from three groups, mostly of simple oxides on GaN. A change of insulator within one group's values was 0.63 eV off, against 1.03 eV for predicting no change, but among the metal oxides alone it was hardly better than predicting no change. Barriers for electrons failed the same check (1.6 eV off, no better than no change), and oxynitrides, the interface's own dipole and the other properties are unchecked.", "properties": {"barrier for holes": {"bar": "missed, with an error in a change of 0.63 eV, where 0.5 was allowed and predicting no change gives 1.03", "least_change_taken_as_resolved": "0.65 eV"}}, "failed": {"barrier for electrons": "an error in a change of 1.63 eV, against a bar of 0.50 and 1.60 for predicting no change"}}, "known_limit": "Against 12 measured cases on GaN and SiC, ten of this method's conduction edges were within about 0.8 eV, as often high as low. MgO's was about 3 eV too low, and that of an oxide of Al and Ti 1.5 eV too high. So a change in the barrier for electrons between insulators was no better than predicting none.", "caveats": ["By our own rule, a cell is partly crystallised if its cations' strongest Bragg peak is over half a perfect crystal's. Glassy ones have 0.15 to 0.4 of it, and some lie between.", "The hybrid's gaps of these glasses can miss those of real films by about 2 eV either way. Silica's is 9.9 eV against a measured 8.9 (Afanas'ev and Stesmans, 2000), and MgO's barriers on GaN are 2.3 eV for holes and 0.1 for electrons, against a measured 1.2 and 2.8 (Supardan and colleagues, 2019)."], "quench_ps": 13.8, "partly_crystallised": false, "density_g_cm3": 4.113, "optical_permittivity_zz": 3.002, "gap_ev": {"r2scan": 3.406, "hse06": 4.369, "dielectric_dependent_pbe0": 5.824, "dielectric_dependent_pbe0_with_vibrations": 5.73}, "cations": {"Si": {"anions_around": 4.0, "median_bond_angstrom": 1.64}, "Sr": {"anions_around": 5.694, "median_bond_angstrom": 2.533}}, "largest_force_left_ev_angstrom": 0.029, "structure_from_learned_potential": {"lattice_angstrom": [[12.065, 0.0, 0.0], [0.0, 12.065, 0.0], [0.0, 0.0, 12.065]], "sites_fractional": [["Si", 0.7095, 0.9022, 0.5177], ["O", 0.9961, 0.1769, 0.2726], ["O", 0.1552, 0.8492, 0.864], ["Sr", 0.7774, 0.4882, 0.4407], ["Sr", 0.873, 0.0724, 0.5843], ["Sr", 0.9834, 0.3228, 0.663], ["Sr", 0.4088, 0.224, 0.9073], ["Sr", 0.3169, 0.4117, 0.3871], ["O", 0.0059, 0.3418, 0.0054], ["O", 0.7834, 0.0782, 0.0653], ["O", 0.2044, 0.0915, 0.1081], ["Sr", 0.5735, 0.8976, 0.2781], ["O", 0.2433, 0.4557, 0.2114], ["Sr", 0.356, 0.4673, 0.0478], ["O", 0.4434, 0.0547, 0.9989], ["Sr", 0.8529, 0.6623, 0.9739], ["Sr", 0.3817, 0.1084, 0.1929], ["O", 0.6783, 0.6152, 0.8508], ["Si", 0.3211, 0.1276, 0.6775], ["Sr", 0.1617, 0.2787, 0.1838], ["O", 0.9682, 0.0252, 0.9748], ["O", 0.0342, 0.9768, 0.6355], ["Sr", 0.4817, 0.137, 0.453], ["O", 0.3612, 0.754, 0.5665], ["Sr", 0.9098, 0.4384, 0.1637], ["Si", 0.9525, 0.2745, 0.3579], ["Sr", 0.8578, 0.2106, 0.9227], ["O", 0.9073, 0.6617, 0.4251], ["Sr", 0.3489, 0.8855, 0.9477], ["Si", 0.1138, 0.3938, 0.937], ["Si", 0.2608, 0.6612, 0.5795], ["O", 0.2254, 0.2166, 0.6422], ["Sr", 0.8, 0.6363, 0.6794], ["O", 0.3253, 0.6855, 0.0734], ["Si", 0.5447, 0.4189, 0.5239], ["Si", 0.6535, 0.6028, 0.1715], ["O", 0.6013, 0.1284, 0.2604], ["Sr", 0.8464, 0.7461, 0.261], ["O", 0.8087, 0.8775, 0.9563], ["O", 0.4151, 0.7325, 0.2769], ["Sr", 0.0684, 0.998, 0.2025], ["O", 0.4364, 0.4457, 0.8594], ["O", 0.6649, 0.2571, 0.8954], ["O", 0.2931, 0.2171, 0.3473], ["O", 0.4948, 0.8226, 0.0969], ["Sr", 0.1265, 0.6464, 0.8219], ["Sr", 0.2067, 0.8993, 0.6847], ["Sr", 0.5102, 0.6488, 0.4314], ["O", 0.2552, 0.5873, 0.4674], ["O", 0.5201, 0.4432, 0.39], ["Sr", 0.6216, 0.7939, 0.9399], ["Sr", 0.9863, 0.8334, 0.4994], ["Sr", 0.2947, 0.8494, 0.3925], ["O", 0.443, 0.1824, 0.697], ["O", 0.8229, 0.3036, 0.3214], ["Sr", 0.614, 0.4399, 0.9459], ["Sr", 0.2956, 0.3939, 0.7258], ["O", 0.9007, 0.4797, 0.5919], ["O", 0.0218, 0.3888, 0.3366], ["O", 0.606, 0.8196, 0.4902], ["O", 0.7775, 0.9319, 0.402], ["O", 0.1172, 0.9292, 0.3768], ["O", 0.5193, 0.6004, 0.1325], ["O", 0.2188, 0.3071, 0.9569], ["O", 0.6154, 0.5289, 0.5695], ["O", 0.3313, 0.0335, 0.5774], ["Sr", 0.1537, 0.6159, 0.1562], ["O", 0.6182, 0.3064, 0.5269], ["Sr", 0.0468, 0.5474, 0.4757], ["Si", 0.8608, 0.9704, 0.0388], ["O", 0.4246, 0.4183, 0.5805], ["Sr", 0.6059, 0.3338, 0.2492], ["O", 0.14, 0.7242, 0.5896], ["Sr", 0.6484, 0.2106, 0.7024], ["O", 0.6546, 0.0194, 0.569], ["O", 0.1487, 0.5163, 0.983], ["O", 0.4209, 0.9819, 0.3454], ["Sr", 0.9559, 0.8893, 0.8069], ["O", 0.2797, 0.5928, 0.694], ["O", 0.8524, 0.1922, 0.7307], ["Sr", 0.603, 0.1423, 0.0491], ["O", 0.9685, 0.223, 0.4816], ["O", 0.4731, 0.8053, 0.8082], ["O", 0.6711, 0.6213, 0.3032], ["O", 0.7994, 0.8561, 0.6085], ["Sr", 0.7956, 0.0909, 0.2725], ["O", 0.7077, 0.4837, 0.1322], ["O", 0.4874, 0.3094, 0.0889], ["Si", 0.434, 0.7134, 0.1453], ["O", 0.9388, 0.6943, 0.8026], ["O", 0.7089, 0.7075, 0.11], ["Sr", 0.1616, 0.1158, 0.4661], ["O", 0.889, 0.9213, 0.1617], ["O", 0.2887, 0.0623, 0.7918], ["Sr", 0.4871, 0.6061, 0.7447], ["O", 0.9556, 0.6228, 0.1447], ["Sr", 0.4875, 0.9029, 0.6426], ["Sr", 0.1472, 0.0995, 0.9274], ["O", 0.0936, 0.4072, 0.8046]]}, "structure_after_r2scan": {"lattice_angstrom": [[12.296, -0.063, 0.139], [-0.063, 11.646, -0.442], [0.139, -0.442, 12.059]], "sites_fractional": [["Si", 0.7104, 0.8925, 0.518], ["O", 0.9762, 0.1137, 0.3337], ["O", 0.1567, 0.8568, 0.9071], ["Sr", 0.7938, 0.4846, 0.4138], ["Sr", 0.8832, 0.0973, 0.5372], ["Sr", 0.973, 0.3542, 0.6601], ["Sr", 0.4031, 0.2204, 0.9071], ["Sr", 0.3411, 0.4613, 0.3946], ["O", 0.9745, 0.3731, 0.9751], ["O", 0.7814, 0.1276, 0.0698], ["O", 0.177, 0.0959, 0.1633], ["Sr", 0.5466, 0.9302, 0.3084], ["O", 0.2054, 0.5093, 0.2641], ["Sr", 0.325, 0.4857, 0.0276], ["O", 0.3951, 0.0419, 0.9951], ["Sr", 0.9744, 0.8063, 0.9763], ["Sr", 0.3689, 0.1085, 0.1911], ["O", 0.6644, 0.5687, 0.8369], ["Si", 0.3206, 0.0963, 0.6757], ["Sr", 0.1871, 0.3095, 0.1858], ["O", 0.947, 0.0314, 0.9458], ["O", 0.9885, 0.957, 0.6124], ["Sr", 0.4433, 0.1896, 0.4701], ["O", 0.3711, 0.6682, 0.5326], ["Sr", 0.9571, 0.5263, 0.1384], ["Si", 0.9628, 0.2531, 0.3624], ["Sr", 0.8367, 0.2391, 0.917], ["O", 0.9355, 0.611, 0.3406], ["Sr", 0.356, 0.8442, 0.945], ["Si", 0.0966, 0.4056, 0.9332], ["Si", 0.2631, 0.6318, 0.6045], ["O", 0.2771, 0.1851, 0.5891], ["Sr", 0.7914, 0.6214, 0.6894], ["O", 0.3584, 0.6929, 0.0839], ["Si", 0.5645, 0.4143, 0.522], ["Si", 0.6833, 0.5857, 0.1641], ["O", 0.5797, 0.1128, 0.2271], ["Sr", 0.8482, 0.7683, 0.26], ["O", 0.7564, 0.9298, 0.9468], ["O", 0.4418, 0.7353, 0.2856], ["Sr", 0.0552, 0.9554, 0.221], ["O", 0.4219, 0.4301, 0.8572], ["O", 0.6239, 0.2236, 0.8999], ["O", 0.3099, 0.2624, 0.3431], ["O", 0.5286, 0.8372, 0.1116], ["Sr", 0.1077, 0.6377, 0.8071], ["Sr", 0.1418, 0.915, 0.7187], ["Sr", 0.551, 0.6566, 0.4343], ["O", 0.2153, 0.5076, 0.5528], ["O", 0.5438, 0.4353, 0.3894], ["Sr", 0.6545, 0.7445, 0.9521], ["Sr", 0.9946, 0.7692, 0.5056], ["Sr", 0.303, 0.8447, 0.4464], ["O", 0.4506, 0.1253, 0.6961], ["O", 0.8334, 0.2718, 0.3875], ["Sr", 0.5965, 0.4269, 0.9499], ["Sr", 0.2876, 0.3847, 0.7035], ["O", 0.9159, 0.5142, 0.5716], ["O", 0.0067, 0.3408, 0.2732], ["O", 0.5831, 0.8551, 0.4948], ["O", 0.7606, 0.9442, 0.4035], ["O", 0.1305, 0.8498, 0.3639], ["O", 0.5564, 0.6125, 0.1171], ["O", 0.1879, 0.3156, 0.9727], ["O", 0.6357, 0.5276, 0.5678], ["O", 0.3146, 0.9614, 0.6255], ["Sr", 0.185, 0.696, 0.2098], ["O", 0.6198, 0.2906, 0.5299], ["Sr", 0.0662, 0.4914, 0.4211], ["Si", 0.8402, 0.0089, 0.0259], ["O", 0.4441, 0.4135, 0.5806], ["Sr", 0.5655, 0.3202, 0.2158], ["O", 0.1672, 0.7289, 0.6032], ["Sr", 0.6486, 0.1983, 0.6989], ["O", 0.7055, 0.9951, 0.6208], ["O", 0.1256, 0.5355, 0.9913], ["O", 0.3786, 0.0134, 0.3703], ["Sr", 0.8516, 0.9278, 0.7513], ["O", 0.2916, 0.6137, 0.7333], ["O", 0.8462, 0.2088, 0.7161], ["Sr", 0.5926, 0.054, 0.018], ["O", 0.033, 0.2742, 0.4775], ["O", 0.5119, 0.7928, 0.8228], ["O", 0.6902, 0.6321, 0.2934], ["O", 0.7817, 0.7871, 0.5587], ["Sr", 0.7754, 0.1037, 0.268], ["O", 0.7, 0.4488, 0.1391], ["O", 0.4168, 0.3207, 0.0975], ["Si", 0.4683, 0.7219, 0.1527], ["O", 0.933, 0.7432, 0.7863], ["O", 0.7734, 0.6567, 0.0954], ["Sr", 0.1845, 0.1247, 0.4177], ["O", 0.8708, 0.9415, 0.1346], ["O", 0.2486, 0.1085, 0.7898], ["Sr", 0.4936, 0.585, 0.7398], ["O", 0.0144, 0.7376, 0.145], ["Sr", 0.5043, 0.9147, 0.6792], ["Sr", 0.1546, 0.0813, 0.9665], ["O", 0.1041, 0.4185, 0.7983]]}, "run_times": ["r²SCAN and HSE06 on the channel's crystal in our DFT code (8 atoms): 8 s on 16 vCPUs (Intel Xeon).", "melt and quench of the insulator on the channel with PET-MAD, 10 runs (279 atoms): 828 to 8,291 s each on 16 vCPUs (AMD EPYC, Intel Xeon).", "r²SCAN relaxation of the stack in our DFT code, 10 runs (375 atoms): 219 to 902 s each on 16 vCPUs (AMD EPYC, Intel Xeon).", "melt, quench and vibrations of the glass with PET-MAD, on its energy's gradient, 6 runs (99 atoms): 2,998 to 3,094 s each on 4 vCPUs (AMD EPYC).", "r²SCAN relaxation of the glass in our DFT code, 6 runs (99 atoms): 210 to 465 s each on 16 vCPUs (AMD EPYC, Intel Xeon).", "levels of the glass in our DFT code, once with HSE06 and twice with dielectric-dependent PBE0, 6 runs (99 atoms): 215 to 635 s each on 16 vCPUs (AMD EPYC, Intel Xeon)."]}